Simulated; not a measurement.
{"title": "Selective deposition: a molecule's loss from a full layer of aniline on bare Ru(0001), by H₂ [hydrogen]", "notation": "A star marks what is bound to the surface. Where an atom or a bond is called the face's, it may be the layer's.", "scope": "Only a few sorts of loss were searched, and “the by-product” is whatever leaves the layer. The co-reactant has to react within the layer. Any that splits elsewhere on the metal and diffuses in is left out. No other isomer of what leaves was searched.", "series": [{"series": "Selective deposition: a molecule's loss from a layer of aniline on each surface, by H₂ [hydrogen]", "what_changes": "the surface"}, {"series": "Selective deposition: a molecule's loss from a layer of each inhibitor on bare Ru(0001), by H₂ [hydrogen]", "what_changes": "the inhibitor"}, {"series": "Selective deposition: a molecule's loss from a layer of aniline on bare Ru(0001), by each co-reactant", "what_changes": "the co-reactant"}], "method": {"slab": "The slab was cut from the bulk crystal, with 4 atomic layers. The lowest 2 are held at the bulk's places. Its pattern was then repeated in a wider cell. It carries a layer of C₆H₆N from aniline, held by N–Ru and C–Ru bonds (aniline → C₆H₆N* + ½ H₂), with 3 in the cell, or 1.9 per nm². Learned potentials proposed that packing, and it's full by our own criterion. For each sort of loss up to three molecules were tried, from the half that the potential finds better held (or the nearest pairs, for a disulfide), and the easiest is given. A weaker one may go sooner, and the last ones later. For this record DFT relaxed all but the 50 held atoms of the slab's 139 (Ru₁₀₀C₁₈H₁₈N₃), in a periodic cell of 13.49 by 13.49 Å at 120° (1.57 nm²) that is 25 Å high.", "dft": "Plane-wave PAW DFT, with a cutoff of 510 eV (around which the plane waves fade out), a 2×2 mesh of k-points shifted from Γ by 0.5 and 0.5 of a step, Gaussian smearing of 0.2 eV and a dipole correction. Each gas is one molecule in a box, at the same cutoff. Structures were converged on r²SCAN+rVV10's own forces, to 0.03 eV/Å unless a doubt says otherwise, by our optimiser, in which a learned potential only chooses the next point. Each energy is then a single point with a search for lower electronic states, magnetic ones included. The values in optB88-vdW, rev-vdW-DF2 and RPBE are such single points on r²SCAN+rVV10's structures, and not those methods' own minima or saddles. RPBE has no dispersion term, so can put a state that dispersion binds, as it does a large adsorbed molecule, far too high.", "search_for_poses": "The bound state is the lowest unreacted one that the searches for reactions met, so only places near the reacting sites were tried.", "search_for_reactions": "The sorts of reaction were chosen by rule, from the molecule's groups and the face's sites. Each was searched with the potential PET-MAD (PET-MAD-S 1.6, learned from r²SCAN without spin), with D3(BJ) added, from many docked starts at a few sites of each kind, by climbing from half-made bonds and by driving them. DFT followed the likeliest paths of the likeliest sorts, going by their tops and by how firmly their products are held. A product is its own path's, and a lower one may lie at another site. A saddle has a negative curvature in DFT, and was followed down on both sides. No barrier was searched for between the gas, the bound state and a path's own start. A lower path, or another reaction altogether, may exist.", "warnings": "The optimiser's points go through the program's interface for dynamics, which can warn of a trajectory's energy whenever the search jumps to an unrelated structure. A real change of electronic state at a given structure shows against its single point, and is then listed as a doubt.", "states": "All of these are r²SCAN+rVV10's, unless a key names another method. An atom's number is its place in the cell, and a bonded neighbour is any atom within about 1.3 times the sum of the covalent radii, which at a saddle can be a mere contact. Energies count from the surface before the step, with any arriving gas far away. An imaginary wavenumber is from DFT's curvature along a direction that the optimiser's model gave, so its size is a lower limit. Where a molecule has no bound empty level, its LUMO is a state of its box. A d band's centre is taken from 10 eV below the Fermi level to 5 eV above. The dipole is the whole cell's, and is positive where its positive end is on top. Lists of vibrations hold the other atoms still, and so can give a smaller imaginary one. Positions are those of the molecule and the atoms that hold it, with the vacuum along +z."}, "known_errors": ["This method's transition states missed our check against measurements: r²SCAN+rVV10 put 18 of 19, mostly of small molecules on silicon and metals, lower against the gas than experiments do, and was off by 0.38 eV on average (76% of their mean size, or 3.7 decades in a rate at 250 °C), and rev-vdW-DF2 by 0.30 eV (59%). A second check judged r²SCAN+rVV10's mean errors by pass marks that we fixed beforehand. Its measurements are mostly of small molecules, and its desorptions mostly of weakly bound ones, near 200 K. The 55 free-energy barriers to desorption from metals were 22% off, mostly too high, which passes, but is no better than guessing one value for all (rev-vdW-DF2 was 30% off, mostly too low, and misses). Without Au and Ag r²SCAN+rVV10's error is 32%, which would miss. The 31 on bare oxides and graphite were 18% off, which passes (rev-vdW-DF2 was 29% off, and misses). The 20 prefactors of desorption were 1.5 decades off, mostly too high, which only just passes, but is no better than guessing one value for all. The 16 free-energy barriers to a first reaction on metals were 26% off, mostly too low, which misses (rev-vdW-DF2 was 26% off, mostly too low, and misses). The 14 free-energy barriers to a layer's decomposition on metals were 51% off, mostly too high, which misses, and is no better than guessing one value for all (rev-vdW-DF2 was 50% off, and misses). The worst was four times too high, in a perfect layer that left its fragments no free site, and 3 more layers gave no value. The 10 chances that a precursor reacts at a collision were 4.2 decades off, too high in 8, which misses, and is no better than guessing one value for all (rev-vdW-DF2 was 4.0 decades off, too high in 8, and misses). About half of those references are our estimates from the dose that saturates a face, whereas the calculation is for its best site. The 12 chances that H₂ or CH₄ reacts at a collision with a metal were 1.6 decades off, too high in 12, which passes (rev-vdW-DF2 was 1.0 decades off, too high in 10, and passes). The 43 full layers' densities were 27% off, which misses. On metals the outcome was right for 42 of 43 molecules that react on heating, and 18 of 27 that leave whole, which misses. Another 5 of its slowest cases hadn't ended. No rate was checked for a precursor of Mo, Ru or Hf, on a native oxide, or for any precursor on a layer.", "Outside the rates, energies are electronic ones, extrapolated to no smearing, with no zero-point, thermal or entropy terms and no spin–orbit coupling. They hold for this slab and coverage, and the slab's size wasn't varied for this case.", "The layer is one small, perfect patch, and its neighbours' rearranging adds noise to every energy. A molecule beside a gap, a step or an earlier loss may go much sooner. One that has made further bonds to the face or to its neighbours, which this layer leaves out, may go much later.", "These are calculated steps on ideal slabs, and no forecast of whether or where a film grows, even where the methods agree. A rule that we built on such steps called 22 of 50 published cases of selective deposition rightly (44%), where always saying “no selectivity” gets 25."], "doubts": ["Some of these results are doubtful; see the notes after them."], "binding": {"value": {"quantity": "adsorption energy, which is negative where it binds. With its sign turned it's the barrier to desorption, if none lies in the way of adsorption", "eV": {"r²SCAN+rVV10": -0.56, "optB88-vdW": -0.31, "rev-vdW-DF2": -0.4, "RPBE": -0.04}, "agreement": "The slab's 3 methods with dispersion agree on the sign, and span 0.25 eV, or 45% of r²SCAN+rVV10's value. RPBE, without dispersion, has the same sign as r²SCAN+rVV10."}, "held_by": "2 bonds between its H and the face's Ru", "shortest_distances_Å": {"its H to the face's Ru": 1.74}, "its_most_stretched_bond": "H–H, by 19%", "states": {"the surface alone": {"bonded_neighbours_Å": {"Ru82": "9 Ru at 2.54 to 2.72"}, "bader_charges_e": {"Ru82": -0.01}, "work_function_eV": 3.72, "d_band_centres_from_the_fermi_level_eV": {"Ru82": -1.74}, "dipole_e_Å": 1.22}, "the free molecule": {"bonded_neighbours_Å": {"H140": "H141 0.74", "H141": "H140 0.74"}, "bader_charges_e": {"H140": 0.0, "H141": 0.0}, "homo_lumo_gap_eV": {"r²SCAN+rVV10": 10.91}}, "the bound molecule": {"bonded_neighbours_Å": {"Ru82": "H141 1.74, H140 1.74, 9 Ru at 2.60 to 2.74", "H140": "H141 0.88, Ru82 1.74", "H141": "H140 0.88, Ru82 1.74"}, "bader_charges_e": {"Ru82": 0.02, "H140": 0.04, "H141": -0.07, "sum over the atoms from the gas": -0.03}, "work_function_eV": 3.69, "dipole_e_Å": 1.24}}, "vibrations": {"method": "r²SCAN+rVV10, harmonic, with imaginary wavenumbers written as negative", "moving_atoms": "H2", "zero_point_energy_less_the_reactants_eV": 0.12, "wavenumbers_per_cm": [2600, 1713, 899, 492, 346, 245]}, "positions_Å": "Ru82 8.10 3.10 12.33; H140 7.75 2.56 13.95; H141 8.28 3.26 14.04"}, "reactions": [{"sort": "the group's replacement by the co-reactant", "equation": "C₆H₆N* + H₂ → aniline + H*", "reacting_bonds": {"where_the_path's_search_began": "at a Ru atom bonded to nine Ru, for the first molecule that was tried", "bonds_to_form": ["H141–N101"], "bonds_to_break": ["H140–H141"], "pairs_that_the_search_drew_together": ["H140–Ru83"], "bonds_free_to_break_or_stay": ["N101–Ru78", "C102–Ru78", "C103–Ru79", "C104–Ru79", "C105–Ru100", "C106–Ru99", "C106–Ru100", "C107–Ru99"]}, "outcome": "One saddle was found on the path.", "values": [{"quantity": "barrier, from the bound molecule to the highest saddle", "eV": {"optB88-vdW": 0.35, "rev-vdW-DF2": 0.33, "RPBE": 0.32}}, {"quantity": "energy of the highest saddle, from the reactants apart", "eV": {"optB88-vdW": 0.04, "rev-vdW-DF2": -0.07, "RPBE": 0.28}}, {"quantity": "reaction energy with all the products on the surface, from the reactants apart", "eV": {"optB88-vdW": -0.77, "rev-vdW-DF2": -0.86, "RPBE": -0.46}}, {"quantity": "reaction energy with the by-product in the gas, from the reactants apart", "eV": {"r²SCAN+rVV10": 1.84, "optB88-vdW": 1.45, "rev-vdW-DF2": 1.58, "RPBE": -0.39}, "agreement": "The slab's 3 methods with dispersion agree on the sign, and span 0.39 eV, or 21% of r²SCAN+rVV10's value. RPBE, without dispersion, has the opposite sign to r²SCAN+rVV10."}, {"quantity": "desorption energy of the by-product, which includes the surface's relaxation afterwards, with no barrier searched for", "eV": {"r²SCAN+rVV10": 2.84, "optB88-vdW": 2.22, "rev-vdW-DF2": 2.44, "RPBE": 0.07}, "agreement": "The slab's 3 methods with dispersion agree on the sign, and span 0.62 eV, or 22% of r²SCAN+rVV10's value. RPBE, without dispersion, has the same sign as r²SCAN+rVV10."}], "states": [{"state": "the path's start", "is": "a minimum", "energy_eV": -0.56, "lengths_Å": {"H141–N101": 2.28, "H140–H141": 0.88, "H140–Ru83": 3.39, "N101–Ru78": 2.16, "C102–Ru78": 2.61, "C103–Ru79": 2.14, "C104–Ru79": 2.47, "C105–Ru100": 2.17, "C106–Ru99": 2.56, "C106–Ru100": 2.59, "C107–Ru99": 2.16}, "bonded_neighbours_Å": {"Ru78": "N101 2.16, 9 Ru at 2.60 to 2.75", "Ru79": "C103 2.14, C104 2.47, 9 Ru at 2.58 to 2.79", "Ru83": "9 Ru at 2.55 to 2.73", "Ru99": "C107 2.16, 9 Ru at 2.58 to 2.79", "Ru100": "C105 2.17, 9 Ru at 2.58 to 2.73", "N101": "H108 1.02, C102 1.36, Ru78 2.16", "C102": "N101 1.36, C107 1.45, C103 1.45", "C103": "H109 1.08, C104 1.43, C102 1.45, Ru79 2.14", "C104": "H110 1.09, C105 1.43, C103 1.43, Ru79 2.47", "C105": "H111 1.08, C106 1.43, C104 1.43, Ru100 2.17", "C106": "H112 1.09, C105 1.43, C107 1.44", "C107": "H113 1.09, C106 1.44, C102 1.45, Ru99 2.16", "H140": "H141 0.88, Ru82 1.74", "H141": "H140 0.88, Ru82 1.74"}, "bader_charges_e": {"Ru78": 0.19, "Ru79": 0.11, "Ru83": 0.04, "Ru99": 0.1, "Ru100": 0.12, "N101": -1.12, "C102": 0.44, "C103": -0.12, "C104": -0.12, "C105": -0.12, "C106": -0.12, "C107": -0.13, "H140": -0.07, "H141": 0.04, "sum over the atoms from the gas": -0.03}, "work_function_eV": 3.69, "dipole_e_Å": 1.24, "other_bonds_since_the_reactants": "Ru82–H140 and Ru82–H141 formed"}, {"state": "the saddle", "is": "a saddle", "lengths_Å": {"H141–N101": 1.43, "H140–H141": 1.03, "H140–Ru83": 3.09, "N101–Ru78": 2.2, "C102–Ru78": 2.56, "C103–Ru79": 2.15, "C104–Ru79": 2.41, "C105–Ru100": 2.19, "C106–Ru99": 2.45, "C106–Ru100": 2.69, "C107–Ru99": 2.16}, "angles_deg": {"H140–H141–N101": 161, "Ru78–N101–H141": 75}, "imaginary_wavenumber_per_cm": 1221, "bonded_neighbours_Å": {"Ru78": "N101 2.20, 9 Ru at 2.57 to 2.76", "Ru79": "C103 2.15, C104 2.41, 9 Ru at 2.60 to 2.81", "Ru83": "9 Ru at 2.54 to 2.74", "Ru99": "C107 2.16, C106 2.45, 9 Ru at 2.61 to 2.81", "Ru100": "C105 2.19, 9 Ru at 2.58 to 2.72", "N101": "H108 1.02, C102 1.38, Ru78 2.20", "C102": "N101 1.38, C103 1.45, C107 1.45", "C103": "H109 1.08, C104 1.44, C102 1.45, Ru79 2.15", "C104": "H110 1.09, C103 1.44, C105 1.44, Ru79 2.41", "C105": "H111 1.08, C106 1.43, C104 1.44, Ru100 2.19", "C106": "H112 1.09, C107 1.43, C105 1.43, Ru99 2.45", "C107": "H113 1.09, C106 1.43, C102 1.45, Ru99 2.16", "H140": "Ru82 1.73", "H141": "none"}, "bader_charges_e": {"Ru78": 0.14, "Ru79": 0.1, "Ru83": 0.03, "Ru99": 0.09, "Ru100": 0.13, "N101": -1.17, "C103": -0.11, "C104": -0.12, "C105": -0.12, "C106": -0.11, "C107": -0.12, "H140": -0.3, "H141": 0.34}, "work_function_eV": 3.65, "dipole_e_Å": 1.28, "other_bonds_since_the_reactants": "Ru82–H140 formed"}, {"state": "the path's end", "is": "a minimum", "lengths_Å": {"H141–N101": 1.01, "H140–H141": 2.3, "H140–Ru83": 3.16, "N101–Ru78": 2.21, "C102–Ru78": 2.73, "C103–Ru79": 2.15, "C104–Ru79": 2.48, "C105–Ru100": 2.17, "C106–Ru99": 2.63, "C106–Ru100": 2.49, "C107–Ru99": 2.15}, "bonded_neighbours_Å": {"Ru78": "N101 2.21, 9 Ru at 2.58 to 2.76", "Ru79": "C103 2.15, C104 2.48, 9 Ru at 2.60 to 2.79", "Ru83": "9 Ru at 2.56 to 2.73", "Ru99": "C107 2.15, 9 Ru at 2.58 to 2.79", "Ru100": "C105 2.17, C106 2.49, 9 Ru at 2.58 to 2.75", "N101": "H141 1.01, H108 1.01, C102 1.41, Ru78 2.21", "C102": "N101 1.41, C103 1.43, C107 1.43", "C103": "H109 1.09, C102 1.43, C104 1.44, Ru79 2.15", "C104": "H110 1.09, C105 1.44, C103 1.44, Ru79 2.48", "C105": "H111 1.08, C106 1.43, C104 1.44, Ru100 2.17", "C106": "H112 1.09, C105 1.43, C107 1.45, Ru100 2.49", "C107": "H113 1.09, C102 1.43, C106 1.45, Ru99 2.15", "H140": "Ru82 1.65", "H141": "N101 1.01"}, "bader_charges_e": {"Ru78": 0.13, "Ru79": 0.1, "Ru83": 0.01, "Ru99": 0.1, "Ru100": 0.12, "N101": -1.14, "C102": 0.3, "C103": -0.1, "C104": -0.13, "C105": -0.11, "C106": -0.12, "C107": -0.1, "H140": -0.28, "H141": 0.42}, "work_function_eV": 3.45, "dipole_e_Å": 1.46, "other_bonds_since_the_reactants": "Ru82–H140 formed"}, {"state": "the surface after the step", "is": "a minimum", "lengths_Å": {"H140–Ru83": 3.28}, "bonded_neighbours_Å": {"Ru78": "H140 1.90, 9 Ru at 2.59 to 2.71", "Ru79": "9 Ru at 2.57 to 2.71", "Ru83": "9 Ru at 2.55 to 2.73", "Ru99": "9 Ru at 2.57 to 2.71", "Ru100": "9 Ru at 2.55 to 2.72", "H140": "Ru82 1.88, Ru78 1.90, Ru77 1.91"}, "bader_charges_e": {"Ru78": 0.01, "Ru79": -0.07, "Ru83": -0.01, "Ru99": -0.08, "Ru100": -0.04, "H140": -0.29}, "work_function_eV": 4.08, "dipole_e_Å": 0.93, "other_bonds_since_the_reactants": "Ru77–H140, Ru78–H140 and Ru82–H140 formed"}, {"state": "the leaving gas", "is": "a molecule of C₆H₇N", "lengths_Å": {"H141–N101": 1.01}, "bonded_neighbours_Å": {"N101": "H108 1.01, H141 1.01, C102 1.39", "C102": "N101 1.39, C107 1.40, C103 1.40", "C103": "H109 1.08, C104 1.39, C102 1.40", "C104": "H110 1.08, C103 1.39, C105 1.39", "C105": "H111 1.08, C106 1.39, C104 1.39", "C106": "H112 1.08, C107 1.39, C105 1.39", "C107": "H113 1.08, C106 1.39, C102 1.40", "H141": "N101 1.01"}, "bader_charges_e": {"N101": -1.15, "C102": 0.42, "C103": -0.02, "C104": -0.01, "C105": -0.02, "C106": -0.01, "C107": -0.02, "H141": 0.39}, "homo_lumo_gap_eV": {"r²SCAN+rVV10": 4.29}}], "vibrations_at_its_top": {"method": "r²SCAN+rVV10, harmonic, with imaginary wavenumbers written as negative", "moving_atoms": "C6H8N", "zero_point_energy_less_the_reactants_eV": 0.05, "wavenumbers_per_cm": [3445, 3137, 3135, 3125, 3087, 3070, 1654, 1468, 1441, 1416, 1397, 1364, 1334, 1319, 1245, 1197, 1138, 1117, 1069, 986, 985, 932, 858, 847, 793, 766, 759, 752, 723, 652, 622, 575, 541, 511, 505, 492, 426, 409, 301, 274, 259, 138, 124, 93, -1224]}, "positions_Å": {"the saddle": "Ru78 6.79 0.77 12.31; Ru79 4.03 0.84 12.34; Ru82 8.08 3.06 12.35; Ru83 5.38 3.13 12.27; Ru99 5.43 -1.60 12.36; Ru100 2.71 -1.54 12.32; N101 6.73 0.83 14.50; C102 5.53 0.15 14.44; C103 4.28 0.87 14.48; C104 3.05 0.13 14.42; C105 3.01 -1.30 14.47; C106 4.26 -2.00 14.47; C107 5.52 -1.31 14.50; H108 7.50 0.22 14.75; H109 4.29 1.87 14.88; H110 2.14 0.66 14.71; H111 2.13 -1.81 14.87; H112 4.25 -3.05 14.77; H113 6.39 -1.80 14.90; H140 7.90 2.91 14.06; H141 7.29 2.08 14.10", "the surface after the step": "Ru77 9.44 0.75 12.32; Ru78 6.74 0.77 12.33; Ru79 4.04 0.79 12.30; Ru82 8.10 3.08 12.30; Ru83 5.40 3.07 12.30; Ru99 5.41 -1.56 12.30; Ru100 2.72 -1.54 12.30; H140 8.09 1.56 13.41"}}], "rates": {"about": "Rates are by transition-state theory, from each named method's energies on r²SCAN+rVV10's structures, with a value for each temperature. The spread is the range of the methods' logarithms. rev-vdW-DF2 and optB88-vdW are close kin, so their agreement shows little. Gases are ideal, with their translation, rigid rotation, symmetry number and spin. Calculated vibrations are r²SCAN+rVV10's harmonic ones, of the whole molecule and of the surface's light atoms that it engages. A small imaginary one counts as real, and any under 50 cm⁻¹ is raised to that. Every site is taken to cover 0.2 nm², to match the calculated one, to ignore its neighbours and to trap each molecule that strikes it while it's empty. Desorption follows from that by detailed balance. “At once” marks a constant over kT/h, about 10¹³ s⁻¹, where this theory fails and no spread is given. A reaction's rate is how fast an unreacted site is converted for good, if that were its only reaction. A layer's group that leaves as a molecule counts as lost only once it's in the gas. The rate includes the wait for a molecule, so it can't exceed the collisions, and methods that all reach that limit may still differ on the barrier. Tunnelling, other conformers and a weakly bound molecule's free gliding are left out, so the spread isn't the whole error. These are single steps on an ideal face, and not rates of growth.", "celsius": [150, 250, 350, 450], "gas_pressure_Pa": 10, "log10_collisions_with_a_site_per_second": [5.3, 5.2, 5.2, 5.1], "the_whole_molecule": {"vibrations": "calculated", "entropy_of_adsorption_J_per_mol_K_at_250_C_and_1_bar": -116, "desorption": {"log10_prefactor_per_second_at_250_C": 15.1, "arrhenius_activation_energy_eV_at_250_C": {"r²SCAN+rVV10": 0.49, "rev-vdW-DF2": 0.33, "optB88-vdW": 0.24}, "log10_rate_constant_per_second": {"r²SCAN+rVV10": [9.3, 10.4, 11.1, 11.7], "rev-vdW-DF2": [11.2, 11.9, 12.4, 12.8], "optB88-vdW": [12.2, 12.8, "at once", "at once"], "spread": [2.9, 2.4, null, null]}}, "log10_share_of_sites_taken_if_it_did_not_react": {"r²SCAN+rVV10": [-4.0, -5.2, -6.0, -6.5], "rev-vdW-DF2": [-5.9, -6.7, -7.2, -7.6], "optB88-vdW": [-7.0, -7.6, -8.0, -8.3], "spread": [3.0, 2.4, 2.0, 1.8]}}, "reactions": [{"equation": "C₆H₆N* + H₂ → aniline + H*", "vibrations": "calculated", "over_its_transition_state_from_the_bound_molecule": {"log10_prefactor_per_second_at_250_C": 12.5, "arrhenius_activation_energy_eV_at_250_C": {"r²SCAN+rVV10": 0.34, "rev-vdW-DF2": 0.27, "optB88-vdW": 0.29}, "log10_rate_constant_per_second": {"rev-vdW-DF2": [9.9, 10.3, 10.6], "optB88-vdW": [9.0, 9.7, 10.5]}}, "log10_reverse_rate_constant_per_second": {"rev-vdW-DF2": [5.3, 6.8, 7.8], "optB88-vdW": [5.2, 6.7, 7.7, 8.4]}, "desorption_of_its_by_product": {"log10_prefactor_per_second_at_250_C": 19.0, "arrhenius_activation_energy_eV_at_250_C": {"r²SCAN+rVV10": 2.8, "rev-vdW-DF2": 2.4, "optB88-vdW": 2.18}, "log10_rate_constant_per_second": {"r²SCAN+rVV10": [-14.4, -8.0, -3.7, -0.6], "rev-vdW-DF2": [-9.7, -4.2, -0.5, 2.2], "optB88-vdW": [-7.1, -2.1, 1.3, 3.7], "spread": [7.3, 5.9, 5.0, 4.3]}}, "log10_chance_that_a_colliding_molecule_reacts_before_it_leaves": {"r²SCAN+rVV10": [-20.0, -15.5, -12.5, -10.3], "rev-vdW-DF2": [-16.9, -13.0, -10.3], "optB88-vdW": [-15.4, -11.8, -7.6]}, "log10_rate_per_site_per_second": {"r²SCAN+rVV10": [-14.9, -10.3, -7.3, -5.1], "rev-vdW-DF2": [-11.6, -7.8, -5.2, -3.3], "optB88-vdW": [-6.6, -4.2, -2.5]}}]}, "notes_on_the_results": {"doubts": ["The layer is crowded, in that its weakest molecule gains 0.5 eV less than a lone one in r²SCAN+rVV10. Any one molecule's loss can relieve that, so a fast loss may only thin the layer."]}, "run_times": ["r²SCAN+rVV10 relaxation, with the learned potential PET-MAD choosing the steps, 9 runs (127 to 141 atoms): 216 to 750 s each on 16 vCPUs (AMD EPYC, Intel Xeon).", "r²SCAN+rVV10 single point, with a search for lower electronic states, 20 runs (127 to 141 atoms): 1,078 to 2,477 s each on 16 vCPUs (AMD EPYC, Intel Xeon).", "r²SCAN+rVV10 relaxation of a molecule in the DFT code, with the learned potential PET-MAD choosing the steps, 3 runs (2 to 14 atoms): 15 to 52 s each on 8 vCPUs (AMD EPYC).", "r²SCAN+rVV10 single point of a molecule in the DFT code, with a search for lower electronic states, 3 runs (2 to 14 atoms): 15 to 74 s each on 8 vCPUs (AMD EPYC).", "search for the step's paths with the learned potential PET-MAD and D3(BJ) (141 atoms): 3,748 s on 32 vCPUs (AMD EPYC).", "r²SCAN+rVV10 search for saddles and their ends in the DFT code, with the learned potential PET-MAD choosing the steps, 2 runs (141 atoms): 3,031 to 9,161 s each on 16 vCPUs (AMD EPYC).", "anneals by molecular dynamics, and relaxations with a learned potential, and not DFT, 2 runs (127 atoms): 57 to 63 s each on one shared H100.", "rev-vdW-DF2 single point, with a search for lower electronic states, 2 runs (127 to 139 atoms): 761 to 783 s each on 16 vCPUs (AMD EPYC, Intel Xeon).", "optB88-vdW single point, with a search for lower electronic states, 2 runs (127 to 139 atoms): 851 to 890 s each on 16 vCPUs (AMD EPYC, Intel Xeon).", "RPBE single point, with a search for lower electronic states, 2 runs (127 to 139 atoms): 829 to 868 s each on 16 vCPUs (AMD EPYC, Intel Xeon).", "rev-vdW-DF2 single point of a molecule in the DFT code, with a search for lower electronic states, 3 runs (2 to 14 atoms): 9 to 39 s each on 8 vCPUs (AMD EPYC).", "optB88-vdW single point of a molecule in the DFT code, with a search for lower electronic states, 3 runs (2 to 14 atoms): 10 to 86 s each on 8 vCPUs (AMD EPYC, Intel Xeon).", "RPBE single point of a molecule in the DFT code, with a search for lower electronic states, 3 runs (2 to 14 atoms): 5 to 51 s each on 8 vCPUs (AMD EPYC, Intel Xeon).", "rev-vdW-DF2 single points on 8 structures in the DFT code, with a search for lower electronic states (141 atoms): 6,754 s on 16 vCPUs (AMD EPYC).", "optB88-vdW single points on 8 structures in the DFT code, with a search for lower electronic states (141 atoms): 6,921 s on 16 vCPUs (AMD EPYC).", "RPBE single points on 8 structures in the DFT code, with a search for lower electronic states (141 atoms): 5,828 s on 16 vCPUs (Intel Xeon).", "rev-vdW-DF2 single points on 4 structures in the DFT code, with a search for lower electronic states (141 atoms): 2,059 s on 16 vCPUs (AMD EPYC).", "optB88-vdW single points on 4 structures in the DFT code, with a search for lower electronic states (141 atoms): 2,622 s on 16 vCPUs (AMD EPYC).", "RPBE single points on 4 structures in the DFT code, with a search for lower electronic states (141 atoms): 2,330 s on 16 vCPUs (AMD EPYC).", "r²SCAN+rVV10 force constants by finite differences in the DFT code, 7 runs (127 to 141 atoms): 333 to 4,631 s each on 16 vCPUs (AMD EPYC, Intel Xeon).", "r²SCAN+rVV10 force constants by finite differences in the DFT code, 2 runs (2 to 14 atoms): 29 to 415 s each on 8 vCPUs (AMD EPYC)."]}